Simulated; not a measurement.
{"formula": "Y2Pd5Ga4", "space_group": "Fmmm", "property": "Bader charges", "method": {"name": "r²SCAN, with Bader's analysis of the density", "program": "our DFT code", "known_error": "In our tests on over 100 crystals, our DFT code's and VASP's mean charges of an element differed by 0.01 e in the median, and by about 0.3 e at most, in perchlorates, where our DFT code's match a calculation with all the electrons."}, "notes": ["Sites are numbered by element in the order of the structure's list, and are given only where an element's atoms differ by 0.05 e or more.", "A Bader charge is not an oxidation state: in a salt it's usually smaller, and in an alloy it also counts how the atoms share the space.", "Our own script averages the atoms' charges, and gives any maximum of the density on a bond between two like atoms of a non-metal or metalloid to those atoms.", "Electrons between the atoms, as in an electride, count as an atom's unless the density has a maximum there."], "structure": {"cell": {"a": 5.602, "b": 9.466, "c": 15.252}, "sites": [["Y", "8i", 0, 0, 0.3709], ["Pd", "4a", 0, 0, 0], ["Pd", "8e", 0.25, 0.25, 0], ["Pd", "8f", 0.25, 0.25, 0.25], ["Ga", "16m", 0, 0.1539, 0.1306]], "relaxed_in": "r²SCAN", "starting_structure": "a calculated one from the Alexandria database"}, "values": {"mean_charges_e": {"Y": 1.81, "Pd": -0.86, "Ga": 0.17}, "charges_of_unlike_sites_e": {"Pd1": -0.81, "Pd2": -0.74, "Pd3": -1.0}, "mean_basin_volumes_Å3": {"Y": 16.9, "Pd": 21.1, "Ga": 15.7}}, "ground_state": {"method": "r²SCAN", "program": "our DFT code", "energy_above_hull_meV_per_atom": 100, "magnetic_order": "none"}, "run_times": {"this_property": ["Our DFT code, r²SCAN single point with Bader charges (11 atoms, 448 k-points): 89 s on 4 vCPUs (Intel Xeon)."]}}